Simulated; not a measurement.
{"formula": "LaGa3(BO3)4", "space_group": "R32", "property": "electric field gradients and quadrupole couplings", "method": {"name": "r²SCAN", "program": "dft", "known_error": "In our tests on 74 crystals, 83 quadrupole couplings of various elements lay typically 10% from the measured ones, and within 25% four times in five, though small ones can be far off."}, "notes": ["The gradients are for atoms at rest. Vzz is the tensor's principal value of largest size. A coupling is the size of eQVzz/h, for the isotope's tabulated quadrupole moment Q (Stone, IAEA, INDC(NDS)-0833, 2021). A site's number counts its element's sites in the structure's order.", "The remaining notes are on the crystal's structure and ground state.", "The gap in r²SCAN is typically 20 to 30% too narrow, by our tests."], "caution": "Some of these results are doubtful; see the notes after them.", "values": {"sites": {"La": {"Vzz_1e21_V_per_m2": -8.79, "asymmetry": 0.0, "isotope": "139La", "quadrupole_coupling_size_MHz": 43.8, "highest_NQR_line_MHz": 9.39}, "Ga": {"Vzz_1e21_V_per_m2": 1.13, "asymmetry": 0.79, "Vzz_axis": "at 75° to its shortest bond (to O)", "isotope": "69Ga", "quadrupole_coupling_size_MHz": 4.68, "highest_NQR_line_MHz": 2.57}, "B1": {"Vzz_1e21_V_per_m2": 2.84, "asymmetry": 0.0, "isotope": "11B", "quadrupole_coupling_size_MHz": 2.79, "highest_NQR_line_MHz": 1.39}, "B2": {"Vzz_1e21_V_per_m2": 2.71, "asymmetry": 0.1, "isotope": "11B", "quadrupole_coupling_size_MHz": 2.66, "highest_NQR_line_MHz": 1.33}, "O1": {"Vzz_1e21_V_per_m2": -6.81, "asymmetry": 0.67, "isotope": "17O", "quadrupole_coupling_size_MHz": 4.21, "highest_NQR_line_MHz": 1.18}, "O2": {"Vzz_1e21_V_per_m2": -9.84, "asymmetry": 0.4, "isotope": "17O", "quadrupole_coupling_size_MHz": 6.09, "highest_NQR_line_MHz": 1.77}, "O3": {"Vzz_1e21_V_per_m2": 7.35, "asymmetry": 0.93, "isotope": "17O", "quadrupole_coupling_size_MHz": 4.55, "highest_NQR_line_MHz": 1.22}}}, "structure": {"cell": {"a": 9.532, "c": 7.557}, "sites": [["La", "3a", 0, 0, 0], ["Ga", "9d", 0.553, 0, 0], ["B", "3b", 0, 0, 0.5], ["B", "9e", 0.4433, 0, 0.5], ["O", "9e", 0.5891, 0, 0.5], ["O", "9e", 0.8544, 0, 0.5], ["O", "18f", 0.0289, 0.2179, 0.1903]], "relaxed_in": "r²SCAN", "starting_structure": "a calculated one from the Alexandria database"}, "ground_state": {"method": "r²SCAN", "program": "dft", "energy_above_hull_meV_per_atom": 12, "magnetic_order": "none"}, "notes_on_the_results": {"notes": ["By Löwdin's projections, Ga's p orbital along the axis of Vzz holds 0.40 electrons, and the two across it 0.41 each on average. These counts move charge from anions to cations, so they compare only between sites with like neighbours, and to about 0.03 electron. In our tests an imbalance of under 0.2 electron followed the gradient poorly.", "Where the asymmetry is near 1, Vzz's sign and axis say little."]}, "run_times": {"this_property": ["r²SCAN single point with electric field gradients (20 atoms, 6×6×6 k-mesh): 22 s on 4 vCPUs (AMD EPYC).", "r²SCAN single point (20 atoms, 6×6×6 k-mesh): 23 s on 4 vCPUs (AMD EPYC).", "Together these used 3.0 vCPU-minutes."]}}